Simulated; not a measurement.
{"formula": "Fe2(C2O4)(HPO4)2·4H2O", "space_group": "P2_1/c", "property": "altermagnetism and spin splitting", "method": {"name": "r²SCAN+U+rVV10 (U = 2.5 eV on Fe)", "program": "dft", "known_error": "Its classing of a given order agreed with a second analysis for all 137 antiferromagnets in our tests, so it is as sure as the calculated order and structure."}, "notes": ["These values belong to the calculated collinear order, which may well not be the real one, and another order would have others.", "In the calculated order, spins are opposed in all of the Fe–Fe pairs at 4.90 Å and in none at 5.04 Å. The real crystal's pattern can be another.", "The remaining notes are on the crystal's structure and ground state.", "In our tests on oxides, the gap in r²SCAN with a U missed measured ones by 0.5 eV on average, and was about as often too wide as too narrow.", "r²SCAN+U+rVV10 can choose the wrong magnetic order, or give one to a crystal that really has none."], "values": {"is_altermagnet": false, "largest_spin_moment_within_a_sphere_μB": 4.01, "best_other_order_less_best_altermagnet_meV_per_magnetic_atom": -11}, "structure": {"cell": {"a": 8.035, "b": 6.553, "c": 12.183, "beta": 110.7}, "sites": [["Fe", "4e", 0.1768, 0.1847, 0.4046], ["H", "4e", 0.1019, 0.5703, 0.3491], ["H", "4e", 0.1711, 0.5436, 0.4901], ["H", "4e", 0.2537, 0.4962, 0.6793], ["H", "4e", 0.3489, 0.6962, 0.1819], ["H", "4e", 0.4227, 0.52, 0.6502], ["C", "4e", 0.4571, 0.6024, 0.9741], ["P", "4e", 0.1909, 0.0739, 0.674], ["O", "4e", 0.0552, 0.5748, 0.1918], ["O", "4e", 0.1041, 0.0196, 0.9135], ["O", "4e", 0.1326, 0.1538, 0.5498], ["O", "4e", 0.2284, 0.2473, 0.2601], ["O", "4e", 0.2935, 0.599, 0.9146], ["O", "4e", 0.3059, 0.9188, 0.1338], ["O", "4e", 0.3715, 0.5478, 0.2054], ["O", "4e", 0.4434, 0.2447, 0.0042]], "relaxed_in": "r²SCAN+U+rVV10 (U = 2.5 eV on Fe)", "starting_structure": "a measured one from the Crystallography Open Database"}, "ground_state": {"method": "r²SCAN+U+rVV10", "program": "dft", "energy_above_hull_meV_per_atom": 23, "magnetic_order": "antiferromagnetic"}, "notes_on_the_results": {"notes": ["It isn't an altermagnet, since an inversion takes one spin's atoms to the other's, which makes the two spins' bands the same at every k-point. Of the orders that were searched, the best altermagnet lies 11 meV per Fe higher. That compares the best order of each sort on the structure and k-points of the search's rougher runs, and so leaves out what each gains by relaxing."]}}